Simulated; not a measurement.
{"formula": "Bi2InS4Cl", "space_group": "C2/m", "property": "band gap", "method": {"name": "HSE06, without phonons or spin–orbit coupling, but for the values that name the coupling", "program": "dft", "known_error": "In our tests on 56 compounds of Tl, Pb or Bi, HSE06 without spin–orbit coupling missed the measured gap by 0.5 eV on average, and was usually too wide."}, "notes": ["HSE06's band edges were sought on its k-mesh, at points where the ground state's bands lie at or near their edges, and where its own levels pointed to a narrower gap. So a place that symmetry doesn't fix is usually taken from those bands, and is only rough.", "The change that spin–orbit coupling makes to the gap is from HSE06 made self-consistent with it.", "In our tests on 16 gaps under 4 eV, HSE06 with the coupling was 0.2 eV narrower than measured on average, and it can be 1 eV narrower in an ionic crystal.", "Coordinates of k are in the reciprocal axes of the conventional cell."], "structure": {"cell": {"a": 12.382, "b": 3.908, "c": 8.47, "beta": 115.01}, "sites": [["Bi", "4i", 0.2035, 0, 0.7234], ["In", "2a", 0, 0, 0], ["S", "4i", 0.1623, 0, 0.3179], ["S", "4i", 0.3749, 0, 0.0549], ["Cl", "2d", 0, 0.5, 0.5]], "relaxed_in": "r²SCAN+rVV10", "starting_structure": "a calculated one from the Materials Project"}, "values": {"band_gap_eV": 2.34, "gap_type": "indirect", "valence_top_at": "Γ", "conduction_bottom_at": "near k = (0.36, 0, −0.4)", "least_direct_gap_eV": 2.41, "least_direct_gap_at": "near k = (0.36, 0, −0.4)", "band_gap_with_spin_orbit_eV": 2.09, "least_direct_gap_with_spin_orbit_eV": 2.16}, "ground_state": {"method": "r²SCAN+rVV10", "program": "dft", "energy_above_hull_meV_per_atom": 0, "band_gap_eV": 1.93, "band_gap_with_spin_orbit_eV": 1.72, "magnetic_order": "none"}, "run_times": {"this_property": ["HSE06 single point with band energies, 2 runs (8 atoms): 9 s (24 k-points, bands at 2 k-points) and 16 s (54 k-points, bands at 9 k-points) on 16 vCPUs (AMD EPYC).", "HSE06+SOC single point with band energies (8 atoms, 24 k-points, bands at 2 k-points): 44 s on 16 vCPUs (AMD EPYC).", "Together these used 18 vCPU-minutes."]}}